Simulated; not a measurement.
{"formula": "NaNiO2", "space_group": "C2/m", "property": "the elastic constants, and the bulk, shear and Young's moduli", "method": {"name": "small strains, starting from the crystal as relaxed in PBE", "program": "our DFT code", "run_in": "PBE", "as_run": ["Our DFT code strained the relaxed crystal, in PBE."], "by_quantity": ["bulk modulus: PBE, Hill's mean"], "in_general": "The cell is strained slightly along each independent direction, its atoms are relaxed, and the elastic constants are read from the stresses, in the ground state's own method and magnetic order. The moduli are Hill's means for a dense polycrystal at 0 K. They say how a perfect crystal gives at first, and nothing of when it yields or breaks. Our DFT code, VASP or ABINIT gives the forces and stresses, and our own scripts fit the constants to them. Outside our DFT code they also relax the atoms, and they correct VASP's stress for its cutoff."}, "notes": ["Our DFT code strained the relaxed crystal, in PBE."], "structure": {"cell": {"a": 5.479, "b": 2.857, "c": 5.621, "beta": 111.37}, "sites": [["Na", "2a", 0, 0, 0], ["Ni", "2d", 0, 0.5, 0.5], ["O", "4i", 0.2103, 0, 0.695]], "relaxed_in": "PBE", "starting_structure": "a measured one from the Crystallography Open Database"}, "values": {"bulk_modulus_in_GPa": 108, "shear_modulus_in_GPa": 64, "Young's_modulus_in_GPa": 160}, "notes_on_the_results": {"notes": ["Elastic constants in GPa (atoms relaxed under strains of about 1%, x along a and y in the plane of a and b): C₁₁ = 152, C₁₂ = 82.8, C₁₃ = 53.0, C₂₂ = 291, C₂₃ = 64.9, C₃₃ = 185, C₄₄ = 58.4, C₅₅ = 56.8, C₆₆ = 75.4, C₁₅ = 11.6, C₂₅ = 12.4, C₃₅ = 10.6, C₄₆ = 18.4.", "A polycrystal, by Hill's mean: bulk modulus 108 GPa, shear modulus 63.8 GPa, Young's modulus 160 GPa, Poisson's ratio 0.25."]}, "run_times": {"this_calculation": ["Our DFT code, PBE relaxation in a fixed cell for the elastic constants, 9 runs (8 atoms, 4,032 k-points, spin-polarised): from 57 s to 7.1 min (both of those: 4 steps) on 16 vCPUs, summing to 28 min."]}}